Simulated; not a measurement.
{"formula": "MoSe2", "space_group": "R3m", "property": "barrier to an ion's migration", "of": {"ion": "Se", "charge": -2, "mechanism": "vacancy", "path": "the easiest"}, "method": {"name": "r²SCAN+rVV10 in a supercell, on paths from nudged elastic bands in the learned potential PET-MAD", "program": "The DFT code, with UPET 0.3.1 and ASE 3.30 for the paths", "known_error": "For doubly charged ions in crystals without moments we have compared only four barriers with measurements, which plain r²SCAN missed by 0.1 to 0.3 eV, three of them too low."}, "caution": "Some of these results are doubtful; see the notes after them.", "values": {"barrier_eV": null}, "structure": {"cell": {"a": 3.308, "c": 19.602}, "sites": [["Mo", "3a", 0, 0, 0], ["Se", "3a", 0, 0, 0.2489], ["Se", "3a", 0, 0, 0.4178]], "relaxed_in": "r²SCAN+rVV10", "starting_structure": "a calculated one from the Open Quantum Materials Database"}, "ground_state": {"method": "r²SCAN+rVV10", "program": "dft", "energy_above_hull_meV_per_atom": 0, "magnetic_order": "none"}, "notes_on_the_results": {"notes": ["No barrier is given, since with the charge of Se as a simple ion, the vacancy's supercell has no gap left, so either that isn't its charge or the supercell is too small.", "The search ran in the learned potential PET-MAD, in a supercell of 48 atoms that repeats every 10.1 Å, with the crystal's lattice held. The vacancy is made by removing Se²⁻, against a uniform background charge.", "As the potential relaxes it in this supercell, without DFT, the vacancy is lowest at Se2. It is 0.02 eV higher at Se1. In r²SCAN+rVV10, Se2 is the lowest, and Se1 is as low.", "Energies are counted from the vacancy's lowest form, and the potential's values, in the same supercell, are in brackets. Those come from structures that the potential relaxed and DFT didn't. The vacancy's hop calculated in r²SCAN+rVV10 is one from Se2 to Se2, of 3.31 Å along a, with its saddle at 1.28 eV (1.75).", "The potential's own energies, on structures that it relaxed and DFT didn't, give 1.75 eV in this supercell. Taken as they stand, DFT's give a path in the ab plane at 1.28 eV. That figure fails a check, so it may be far off, and doesn't count as a value.", "In the supercell the potential has 1.75 eV for the saddle that limits its own easiest path, and on the same structures, with no atom moved, a second potential, PET-OMat, has 1.79 eV.", "The remaining notes are on the crystal's structure and ground state.", "At its size, the gap in r²SCAN+rVV10 is typically 20 to 40% too narrow, by our tests, and can be under half the real one."]}, "run_times": {"this_property": ["The learned potential PET-MAD, relaxations and nudged elastic bands for a vacancy's hops (47 atoms, at least 6 paths, minima and saddles relaxed again with 191 atoms): 1.9 min on 16 vCPUs (AMD EPYC).", "The learned potential PET-MAD, finite-difference Hessian to precondition DFT's steps, 3 runs (47 atoms): 33 to 34 s each on 4 vCPUs (AMD EPYC), summing to 1.7 min.", "r²SCAN+rVV10 single point, 7 runs (47 atoms, 1 k-point, charged cell): 17 to 26 s each on 4 vCPUs (Intel Xeon), summing to 2.4 min.", "Together these used 47 vCPU-minutes."]}}